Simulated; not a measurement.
{"formula": "BaCu2Si", "space_group": "Pmmn", "property": "electric field gradients and quadrupole couplings", "method": {"name": "r²SCAN", "program": "dft", "known_error": "In our tests on 74 crystals, 83 quadrupole couplings of various elements lay typically 10% from the measured ones, and within 25% four times in five, though small ones can be far off."}, "notes": ["The gradients are for atoms at rest. Vzz is the tensor's principal value of largest size. A coupling is the size of eQVzz/h, for the isotope's tabulated quadrupole moment Q (Stone, IAEA, INDC(NDS)-0833, 2021)."], "caution": "Some of these results are doubtful; see the notes after them.", "values": {"sites": {"Ba": {"Vzz_1e21_V_per_m2": -12.2, "asymmetry": 0.01, "isotope": "137Ba", "quadrupole_coupling_size_MHz": 69.6, "highest_NQR_line_MHz": 34.8}, "Cu": {"Vzz_1e21_V_per_m2": 8.0, "asymmetry": 0.09, "Vzz_axis": "at 78° to its shortest bond (to Cu)", "isotope": "63Cu", "quadrupole_coupling_size_MHz": 42.5, "highest_NQR_line_MHz": 21.3}, "Si": {"Vzz_1e21_V_per_m2": 0.47, "asymmetry": 0.04}}}, "structure": {"origin_choice": 2, "cell": {"a": 4.203, "b": 6.619, "c": 6.073}, "sites": [["Ba", "2a", 0.25, 0.25, 0.099], ["Cu", "4e", 0.25, 0.0624, 0.5737], ["Si", "2b", 0.25, 0.75, 0.3583]], "relaxed_in": "r²SCAN", "starting_structure": "a calculated one from the Alexandria database"}, "ground_state": {"method": "r²SCAN", "program": "dft", "energy_above_hull_meV_per_atom": 6, "magnetic_order": "none"}, "notes_on_the_results": {"notes": ["Among the atoms of Cu, Vzz lies along 2 different directions.", "By Löwdin's projections, Cu's d orbitals hold 9.74 electrons, and dxy + dx²−y² − (dxz + dyz)/2 − dz² is −0.05, with z along the axis of Vzz. These counts move charge from anions to cations, so they compare only between sites with like neighbours, and to about 0.03 electron. A positive imbalance makes Vzz more positive, but uneven p orbitals, which aren't counted, often outweigh it.", "At Ba and Si, a coarser mesh of k-points may change the gradient by up to a quarter, or by 0.04 × 10²¹ V/m² where it is small.", "The remaining notes are on the crystal's structure and ground state.", "The crystal lies 6 meV per atom above another structure of this formula, one from Alexandria in space group P6_3/mmc."]}, "run_times": {"this_property": ["r²SCAN single point with electric field gradients, 2 runs (8 atoms): 7 s (1,078 k-points) and 22 s (2,268 k-points) on 16 vCPUs.", "r²SCAN single point (8 atoms, 480 k-points): 54 s on 4 vCPUs (Intel Xeon).", "Together these used 11 vCPU-minutes."]}}